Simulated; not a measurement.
{"formula": "Ag5BiS6", "space_group": "C2/m", "property": "optical response and colour of a metal", "method": {"name": "r²SCAN", "program": "dft", "known_error": "In our tests on 21 metals, its reflectance near 633 nm missed the measured one by 4 percentage points in the median, but by 19 to 28 in copper, TiN and AuAl₂, and in an earlier test by 38 in VN."}, "notes": ["The spectrum is that of independent particles, without local fields or spin–orbit coupling. The free electrons' damping isn't calculated, but taken as 0.1 eV. The transitions between bands are smeared by 0.1 eV, and their lifetimes, which would smooth peaks and dips, are left out.", "A reflectance is a flat surface's at normal incidence, and the colour is that of its mirror reflection in daylight. They and ε are means over polarisations. The film is free-standing and has that mean ε, and the sunlight is AM1.5G. The sphere is far smaller than the wavelength, and a value for a range is a mean over photon energy. The dip is the lowest clear local minimum from 390 to 750 nm, and its place is only rough.", "r²SCAN puts the filled d bands of Ag too high, so any transitions from them begin too low, in a true metal by some tenths of an eV.", "The lowest plasmon is taken as the first energy at which ε₁ rises through zero with an ε₂ under 2, or under 5 if that zero is sharp. The strongest peak of energy loss can lie far higher."], "structure": {"cell": {"a": 6.978, "b": 11.11, "c": 6.906, "beta": 114.39}, "sites": [["Ag", "2a", 0, 0, 0], ["Ag", "4g", 0, 0.3326, 0], ["Ag", "4h", 0, 0.1606, 0.5], ["Bi", "2d", 0, 0.5, 0.5], ["S", "4i", 0.2932, 0, 0.7674], ["S", "8j", 0.1875, 0.1652, 0.2565]], "relaxed_in": "r²SCAN", "starting_structure": "a calculated one from the Alexandria database"}, "values": {"unscreened_plasma_energy_of_free_electrons_eV": 3.13, "least_unscreened_plasma_energy_over_polarisations_eV": 1.43, "polarisation_of_plasmon_and_onset": "in the direction in which the crystal conducts best", "lowest_plasmon_eV": 2.42, "interband_onset_eV": null, "width_of_clear_window_above_plasmon_eV": 0.0, "reflectance_percent": {"450 nm": 29, "550 nm": 39, "633 nm": 52, "650 nm": 54}, "permittivity_at_633_nm": {"ε1": -0.98, "ε2": 6.6}, "dip_in_reflectance": {"wavelength_nm": 490, "reflectance_percent": 25}, "interband_ε2": {"0.5 eV": 53, "0.75 eV": 35, "1 eV": 21, "1.25 eV": 12, "1.5 eV": 11, "2 eV": 6.5, "3 eV": 5.6, "5 eV": 5.9}, "plasmonic_quality_−ε1/ε2_at_633_nm": 0.15, "colour_CIELAB": {"L*": 69, "a*": 11, "b*": 15, "C*": 19}, "sunlight_absorbed_by_an_opaque_piece_percent": 50, "daylight_through_a_10_nm_film_percent": 57, "width_of_hyperbolic_range_eV": 0.92, "absorption_of_a_small_sphere_in_water_um2_per_um3": {"400 to 700 nm": 25, "700 to 1350 nm": 6.2}, "mean_interband_ε2_from_800_to_2500_nm": 24}, "ground_state": {"method": "r²SCAN", "program": "dft", "energy_above_hull_meV_per_atom": 70, "magnetic_order": "none"}, "notes_on_the_results": {"notes": ["The free electrons' plasma energy is 3.13 eV (3.8 along b, 3.6 at 46° from c and 1.4 at 22° from a). The plasmon is given for light polarised in the direction in which the crystal conducts best. With the transitions between bands, the lowest plasmon lies at 2.42 eV, where that polarisation's ε₁ rises through zero and ε₂, with the free electrons' part, is 3.1. With such a loss a zero counts only if its width is under a fifth of its energy, and this one's width is 0.40 eV.", "Up to 8 eV, the mean ε₂ of the transitions between bands has a local peak of 8.4 at 3.5 eV. For light polarised in the direction in which the crystal conducts best, the ε₂ of the transitions between bands is already over 1 at 0.3 eV, the lowest energy that is looked at, so no onset is given. It is over 1 at the plasmon, so no clear window, in which it would stay under 1, opens there.", "At 633 nm, by axis, ε is −6.3 + 4.4i along b, −5.0 + 7.6i at 47° from c and 8.4 + 7.9i at 23° from a. Depending on the polarisation, the reflectance runs from 33 to 68%, a contrast of 35 points.", "Between 0.5 and 5 eV, a small sphere of it in water absorbs with its most prominent peak at 2.22 eV, where its cross-section for each volume is 37 μm² per μm³ and ε is −2.7 + 3.5i for the polarisation that absorbs most. By 5 eV that cross-section has risen further, to 51. The sphere's plasmon needs ε₁ near −3.5 and a small ε₂.", "From 1.06 eV to 1.98 eV the crystal is hyperbolic: ε₁ is negative for one polarisation and positive for another, and in both larger in size than ε₂. The loss matters least at 1.68 eV, where ε is −13 + 6.7i along b and 8.4 + 6.8i at 27° from a. Its lower end is set by the positive ε₁, and just beyond it ε is 7.6 + 7.7i at 29° from a. Its upper end is set by the positive ε₁, and just beyond it ε is 8.2 + 8.2i at 22° from a."]}, "run_times": {"this_property": ["r²SCAN single point with independent-particle optics (12 atoms, 256 k-points, 128-point k-mesh for the optics, 145 bands, k·p interpolation between the k-points): 58 s on 16 vCPUs (Intel Xeon)."]}}